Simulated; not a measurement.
{"formula": "BaCu3F9", "space_group": "Amm2", "property": "magnetic ground state among collinear orders", "method": {"name": "r²SCAN", "program": "dft", "known_error": "On insulators without a U in our tests, it told rightly whether a magnet has a net moment or is an antiferromagnet in 124 of 135, missed measured ordered moments by 0.4 μB on average, and gave an order to 9 of 22 that really have none. Its competing phases and elements may have used any of our builds. Put on one zero, their energies agreed within 0.13 meV per atom in nine of ten, but about one magnetic run in fifty ended in another state."}, "notes": ["The moments are spins alone, and a site's is that within a sphere whose radius is about 0.4 of its atom's shortest bond.", "A label such as Cu2 counts that element's sites, in the structure's order."], "caution": "Some of these results are doubtful; see the notes after them.", "structure": {"cell": {"a": 3.815, "b": 13.177, "c": 7.104}, "sites": [["Ba", "2a", 0, 0, 0], ["Cu", "2b", 0.5, 0, 0.4287], ["Cu", "4e", 0.5, 0.2481, 0.6727], ["F", "2a", 0, 0, 0.4033], ["F", "4d", 0, 0.2422, 0.1737], ["F", "4e", 0.5, 0.0917, 0.2058], ["F", "4e", 0.5, 0.0978, 0.6214], ["F", "4e", 0.5, 0.198, 0.9224]], "relaxed_in": "r²SCAN", "starting_structure": "a calculated one from the Alexandria database"}, "values": {"magnetic_order": "antiferromagnetic", "kind_of_order_is_decided_in_this_method": true, "net_moment_μB_per_formula_unit": 0.0, "site_moments_μB": {"Cu2": [0.86, -0.86], "Cu1": [0.95, -0.95], "F3": [0.04, -0.04], "F4": [0.13, -0.13]}, "list_of_orders_from_another_structure_or_filling": [{"order": "spins opposed in none of the Cu–Cu pairs at 3.61 Å, all at 3.87 Å and none at 6.25 Å", "energy_meV_per_magnetic_atom": -10.1}, {"order": "parallel spins", "energy_meV_per_magnetic_atom": 0}, {"order": "spins opposed in 2/3 of the Cu–Cu pairs at 3.61 Å, none at 3.87 Å and 2/3 at 6.25 Å", "energy_meV_per_magnetic_atom": 5.0}, {"order": "spins opposed in 1/3 of the Cu–Cu pairs at 3.61 Å, none at 3.87 Å and 2/3 at 6.25 Å", "energy_meV_per_magnetic_atom": 7.4}, {"order": "the ground state's order (spins opposed in 2/3 of the Cu–Cu pairs at 3.61 Å, all at 3.87 Å and 1/3 at 6.25 Å)", "energy_meV_per_magnetic_atom": 22}]}, "ground_state": {"method": "r²SCAN", "program": "dft", "energy_above_hull_meV_per_atom": 99}, "notes_on_the_results": {"notes": ["By their coarse meshes of k-points, the list's energies can be several meV off.", "The runs in the list of orders had another structure, spin state or filling of the orbitals than the ground state, so their energies don't measure the coupling of its spins.", "The crystal's relaxation began in space group P6/mmm with 13 atoms in the primitive cell, and didn't keep that symmetry.", "Spins are opposed in all of the Cu2–Cu2 pairs at 3.55 Å and in none of the Cu1–Cu2 pairs at 3.70 Å. The spins form (102) layers 1.3 Å apart, two up and two down. In the usual hexagonal axes of the undistorted crystal, they are (111) layers. The pairs that F bridges at over 140° are Cu–F–Cu at 3.70 Å (144°), all parallel; and Cu–F–Cu at 3.82 Å (169 to 172°), all opposed.", "This is the lowest state found from eight collinear starts. The list's distances and energies, per Cu, are from rougher runs with fewer k-points, on the structure to which parallel spins first relaxed. With the two compared states relaxed and with the full k-points, this state lies 32 meV per Cu below parallel spins. The order that is lowest in the list was relaxed too, and ended clearly higher. The list leaves out further states, from +10.5 up.", "This order ends lower than in the list, after a relaxation that strains the crystal by up to 5.3% and shifts atoms by up to 0.54 Å.", "Parallel spins gain 53 meV per Cu by a distortion that changes the crystal's symmetry, to which an opposed order led, and the comparison allows for that.", "Without a U, the gap in r²SCAN of a compound with moments on an open d shell can be several times too narrow."]}}